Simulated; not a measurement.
{"formula": "Mg6CoVO8", "space_group": "P4/mmm", "property": "electric field gradients and quadrupole couplings", "method": {"name": "r²SCAN+U (U = 2.3 eV on Co and 1 eV on V)", "program": "dft", "known_error": "In our tests on 74 crystals, none a known magnet or with a U, 83 quadrupole couplings lay typically 10% from the measured ones, but small ones can be far off, and in four salts with nearly degenerate d orbitals Fe's Mössbauer splittings were mostly 1.6 to 3 times too large."}, "notes": ["The gradients are for atoms at rest. Vzz is the tensor's principal value of largest size. A coupling is the size of eQVzz/h, for the isotope's tabulated quadrupole moment Q (Stone, IAEA, INDC(NDS)-0833, 2021). A site's number counts its element's sites in the structure's order.", "The gradients are those of the magnetic state, whose order, uneven filling of the orbitals or slight distortion can give a site a gradient or an asymmetry that the structure's symmetry forbids. Where it makes a site's atoms differ, the largest is given. An NQR line leaves out the hyperfine field of that order, which would split it.", "The remaining notes are on the crystal's structure and ground state.", "In our tests on oxides, the gap in r²SCAN with a U missed measured ones by 0.5 eV on average, and was about as often too wide as too narrow.", "r²SCAN+U can choose the wrong magnetic order, or give one to a crystal that really has none."], "caution": "The crystal's structure or ground state is in some doubt; see the notes after the results.", "values": {"sites": {"Mg1": {"Vzz_1e21_V_per_m2": -0.096, "asymmetry": 0.25, "isotope": "25Mg", "quadrupole_coupling_size_MHz": 0.463, "highest_NQR_line_MHz": 0.137}, "Mg2": {"Vzz_1e21_V_per_m2": -0.132, "asymmetry": 0.1, "isotope": "25Mg", "quadrupole_coupling_size_MHz": 0.635, "highest_NQR_line_MHz": 0.19}, "Mg3": {"Vzz_1e21_V_per_m2": 0.079, "asymmetry": 0.39, "isotope": "25Mg", "quadrupole_coupling_size_MHz": 0.378, "highest_NQR_line_MHz": 0.11}, "Co": {"Vzz_1e21_V_per_m2": 10.3, "asymmetry": 0.42, "isotope": "59Co", "quadrupole_coupling_size_MHz": 105, "highest_NQR_line_MHz": 22.1}, "V": {"Vzz_1e21_V_per_m2": 0.68, "asymmetry": 0.51, "Vzz_axis": "along c (towards a neighbouring O)", "isotope": "51V", "quadrupole_coupling_size_MHz": 0.851, "highest_NQR_line_MHz": 0.177}, "O1": {"Vzz_1e21_V_per_m2": 1.72, "asymmetry": 0.11, "isotope": "17O", "quadrupole_coupling_size_MHz": 1.06, "highest_NQR_line_MHz": 0.318}, "O2": {"Vzz_1e21_V_per_m2": 3.36, "asymmetry": 0.27, "isotope": "17O", "quadrupole_coupling_size_MHz": 2.08, "highest_NQR_line_MHz": 0.616}, "O3": {"Vzz_1e21_V_per_m2": -0.05, "asymmetry": 0.17, "isotope": "17O", "quadrupole_coupling_size_MHz": 0.031, "highest_NQR_line_MHz": 0.009}, "O4": {"Vzz_1e21_V_per_m2": 2.43, "asymmetry": 0.37, "isotope": "17O", "quadrupole_coupling_size_MHz": 1.51, "highest_NQR_line_MHz": 0.441}}}, "structure": {"cell": {"a": 4.235, "c": 8.453}, "sites": [["Mg", "1a", 0, 0, 0], ["Mg", "1b", 0, 0, 0.5], ["Mg", "4i", 0, 0.5, 0.2484], ["Co", "1c", 0.5, 0.5, 0], ["V", "1d", 0.5, 0.5, 0.5], ["O", "2e", 0, 0.5, 0.5], ["O", "2f", 0, 0.5, 0], ["O", "2g", 0, 0, 0.25], ["O", "2h", 0.5, 0.5, 0.2478]], "relaxed_in": "r²SCAN+U (U = 2.3 eV on Co and 1 eV on V)", "starting_structure": "a calculated one from the Materials Project"}, "ground_state": {"method": "r²SCAN+U", "program": "dft", "energy_above_hull_meV_per_atom": 71, "magnetic_order": "antiferromagnetic"}, "notes_on_the_results": {"notes": ["By Löwdin's projections, V's d orbitals hold 3.72 electrons, and dxy + dx²−y² − (dxz + dyz)/2 − dz² is +0.01, with z along the axis of Vzz. These counts move charge from anions to cations, so they compare only between sites with like neighbours, and to about 0.03 electron. A positive imbalance makes Vzz more positive, but uneven p orbitals, which aren't counted, often outweigh it.", "The remaining notes are on the crystal's structure and ground state.", "The lowest calculated mixture of competing phases rests on the fitted energy of Co, with which that metal's compounds are usually off by 0.1 eV for each of its atoms, and seldom by over 0.3. Alloys and other metal-rich compounds of Co are left out in r²SCAN+U, and one of them might lower the mixture.", "The electrons with a U may settle in several states, and this is the lowest that a search found in this cell."]}, "run_times": {"this_property": ["r²SCAN+U single point with electric field gradients (32 atoms, 140 k-points, spin-polarised): 44 s on 16 vCPUs (AMD EPYC).", "r²SCAN+U single point (32 atoms, 140 k-points, spin-polarised): 61 s on 16 vCPUs (AMD EPYC).", "Together these used 28 vCPU-minutes."]}}